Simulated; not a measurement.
{"formula": "BaCrP2O7", "space_group": "P-1", "property": "altermagnetism and spin splitting", "method": {"name": "r²SCAN+U (U = 1 eV on Cr)", "program": "dft", "known_error": "Its classing of a given order agreed with a second analysis for all 137 antiferromagnets in our tests, so it is as sure as the calculated order and structure."}, "notes": ["These values belong to the calculated collinear order, which may well not be the real one, and another order would have others.", "In the calculated order, spins are opposed in all of the Cr–Cr pairs at 3.59 Å and in none at 4.42 Å. The real crystal's pattern can be another.", "The remaining notes are on the crystal's structure and ground state.", "In our tests on oxides, the gap in r²SCAN with a U missed measured ones by 0.5 eV on average, and was about as often too wide as too narrow.", "r²SCAN+U can choose the wrong magnetic order, or give one to a crystal that really has none."], "structure": {"cell": {"a": 5.367, "b": 7.341, "c": 7.6, "alpha": 76.59, "beta": 90.27, "gamma": 86.14}, "sites": [["Ba", "2i", 0.2226, 0.229, 0.4273], ["Cr", "2i", 0.2052, 0.3509, 0.8998], ["P", "2i", 0.2762, 0.8232, 0.9022], ["P", "2i", 0.2865, 0.7352, 0.2897], ["O", "2i", 0.0643, 0.6117, 0.3006], ["O", "2i", 0.0679, 0.6869, 0.907], ["O", "2i", 0.2345, -0.0002, 0.7591], ["O", "2i", 0.2645, 0.8818, 0.0956], ["O", "2i", 0.2749, 0.8469, 0.4333], ["O", "2i", 0.4675, 0.2806, 0.1014], ["O", "2i", 0.4665, 0.3833, 0.7031]], "relaxed_in": "r²SCAN+U (U = 1 eV on Cr)", "starting_structure": "a measured one from the Crystallography Open Database"}, "values": {"is_altermagnet": false, "largest_spin_moment_within_a_sphere_μB": 3.13}, "ground_state": {"method": "r²SCAN+U", "program": "dft", "energy_above_hull_meV_per_atom": 1, "magnetic_order": "antiferromagnetic"}, "notes_on_the_results": {"notes": ["It isn't an altermagnet, since a translation takes one spin's atoms to the other's, which makes the two spins' bands the same at every k-point. None of the orders that were searched is one."]}}